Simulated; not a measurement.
{"step": "TaF5* + AlCl2* → TaF4* + AlCl2F*", "face": "Al₃Ta(110)", "about": "Part of a network of reactions for the thermal atomic layer deposition of Al3Ta on itself. The slab was cut from the crystal at rev-vdW-DF2's lattice (a = 3.846, c = 8.550 Å), and is 8.1 Å thick, with its lowest 57% of atoms held and Al outermost. In rev-vdW-DF2 it had the lowest surface energy of 23 endings of 9 low-index faces that aren't polar, each in its smallest cell, at chemical potentials midway between those of the film's equilibria with its two neighbouring solids. In rev-vdW-DF2's tests of this slab with Cl, CO and an adatom, a finer k-mesh than the energies' moved an energy of adsorption by up to 0.01 eV (0.7%), a wider cell (where the site was the same) by 0.01 eV (0.6%), and more held layers by 0.04 eV (2.3%), where the percentages are of those energies' mean size.", "method": "Plane-wave PAW DFT in our DFT code. rev-vdW-DF2 made the structures and vibrations, from starts that learned potentials proposed, and r²SCAN+rVV10, optB88-vdW and RPBE are single points on those structures. optB88-vdW is close kin to rev-vdW-DF2, so their agreement shows little, and RPBE has no dispersion, so it binds large fragments too weakly. A star marks what is adsorbed. Each fragment is alone in its cell on a clean face, where a film that grows is crowded and rough. Energies are electronic, with no zero-point energy unless they say so. The slab is Al66Ta18, with its lowest 48 atoms held, in a cell of 1.40 nm² by 25 Å, with a dipole correction. Its k-mesh is 2×2 shifted for structures and 3×3 for energies, which are extrapolated from a Gaussian smearing of 0.2 eV. Each energy had a search for lower electronic states. rev-vdW-DF2's also tested for a magnet, and the other methods have spin only where it found one. Wavenumbers are with the slab held still, so by the reduced mass the stretch of a bond to one of its atoms is too low, by up to about half where that atom is much the lighter. Reactants and products are each at their lowest found, and apart, from runs that aren't among those timed here. For a metal complex that any cycle doses, a whole silane, H2, O2, O3 and N2O, that is only among the forms in which it lands from the gas. Atoms count as bonded within 1.22 times the sum of their covalent radii plus 0.1 Å, and hollows of different stacking aren't told apart.", "search": "The learned potential PET-MAD began 18 scans and 40 guesses with the bonds half made, and refined the lowest, which it also tried at 24 other places. Another learned potential climbed from 32 copies of the lowest tops. DFT tried 2 of the lowest paths, and a lower one may exist. Moves between sites and conformers are taken to be faster than the step. One calculator jumped between all these structures, which is the likely cause of any warning on its trajectory's energy.", "known_errors": ["Against 15 barriers of small molecules on Ru, Rh, Ir and NiAl, derived from measurements (three are those of functionals that match molecular beams, one of them RPBE), the mean absolute error was 0.41 eV (46% of the mean size) in rev-vdW-DF2, 0.50 (55%) in r²SCAN+rVV10, 0.35 (39%) in optB88-vdW and 0.16 (18%) in RPBE. On average rev-vdW-DF2 put the 7 from the gas 0.56 eV (77%) too low, the 5 splittings on the surface 0.29 eV (31%) too low and the 3 recombinations 0.28 eV (22%) too high. In rev-vdW-DF2, 29 differences between them of over 0.2 eV (0.87 on average) were 58% off, and 86% had the right sign. So rev-vdW-DF2 missed our pass mark (0.2 eV and 25%, with differences under 50% off and 85% right in sign). RPBE met it. Trends between faces are barely tested. No measured case had a halogen, a precursor or a large ligand, or was on Mo or a silicide.", "In all 26 whole reactions that were checked against tabulated enthalpies (of metal halides, carbonyls and RuO₄), all four methods put the way from the gaseous precursor to the film too far uphill, by a mean 1.6 to 1.9 eV a molecule (47% to 57% of the mean size). Their spread doesn't show this error, and how it's shared among the steps is unknown.", "A random 162 steps were searched again on PET-MAD alone, about three times as hard and from another seed. In rev-vdW-DF2 its top was over 0.1 eV lower (about 14% of a typical barrier) in 24, and that much higher in 11. Only 10 of the lower ones were converged saddles that lead to the products, and those were at most 0.5 eV lower.", "As a test of the program alone, VASP made r²SCAN+rVV10 single points on the same structures for 1099 steps of smaller fragments without spin. Its barriers differed from our DFT code's by a mean 0.004 eV (0.6% of their mean size), and by at most 0.03."], "outcome": "The top is a saddle that was converged on DFT's forces, with a negative curvature along its mode. DFT relaxations from its two sides gave the structures before and after it. Those could stop at 0.05 eV/Å, so either may be a shelf and no true minimum.", "top_above_the_reactants_eV": {"rev-vdW-DF2": 0.07, "r²SCAN+rVV10": 0.06, "optB88-vdW": 0.06, "RPBE": 0.12, "range": "0.06 eV, of values near zero (0.01 eV without RPBE)"}, "reaction_energy_eV": {"rev-vdW-DF2": -0.85, "r²SCAN+rVV10": -0.85, "optB88-vdW": -0.86, "RPBE": -0.92, "range": "0.07 eV, 8% of their mean size (0.01 eV without RPBE)", "signs": "agree"}, "rates": {"about": "By transition-state theory, at kT/h over the highest in free energy of the top and the two sides, with no tunnelling, diffusion or count of equivalent paths. Where two fragments meet, a constant is per site, and is to be multiplied by both coverages. The adsorbate's atoms vibrate harmonically on a rigid slab, with imaginary modes and those under 50 cm⁻¹ raised to that, which understates the entropy of what is loosely bound.", "°C": [200, 300, 400], "forward": {"rev-vdW-DF2_zero_point_change_to_the_top_eV": -0.01, "rev-vdW-DF2_prefactor_over_the_top_at_300_°C_per_s": "3.5e+12", "log10_rate_constant_per_s": {"rev-vdW-DF2": [11.9, 12.0, 12.1], "r²SCAN+rVV10": [12.1, 12.2, 12.2], "optB88-vdW": [12.0, 12.1, 12.2], "RPBE": [11.4, 11.6, 11.8], "range": [0.7, 0.6, 0.4], "range_without_RPBE": [0.2, 0.2, 0.1]}}, "backward": {"rev-vdW-DF2_zero_point_change_to_the_top_eV": 0.01, "rev-vdW-DF2_prefactor_over_the_top_at_300_°C_per_s": "3.5e+12", "log10_rate_constant_per_s": {"rev-vdW-DF2": [2.6, 4.3, 5.6], "r²SCAN+rVV10": [2.8, 4.5, 5.7], "optB88-vdW": [2.7, 4.4, 5.6], "RPBE": [1.4, 3.3, 4.7], "range": [1.4, 1.2, 1.0], "range_without_RPBE": [0.2, 0.2, 0.1]}}}, "in_rev-vdW-DF2": {"apart": {"TaF5*": "Ta to 4 Al and 1 Ta; F to 1 Al (×4)", "AlCl2*": "Al to 4 Al and 1 Ta; Cl to 1 Al", "AlCl2F*": "Al to 4 Al and 1 Ta; Cl to 1 Al; F to 1 Al", "TaF4*": "Ta to 4 Al and 1 Ta; F to 1 Al (×4)"}, "along_the_path": {"before": {"eV_against_the_top_on_the_structures_mesh": -0.04, "parting_Ta1–F6_Å": 2.22, "forming_F6–Al7_Å": 3.01, "bonded": "Ta to 4 Al and 1 Ta; F to 1 Al (×4); Al to 4 Al and 1 Ta; Cl to 1 Al"}, "top": {"eV_against_the_top_on_the_structures_mesh": 0.0, "parting_Ta1–F6_Å": 2.52, "forming_F6–Al7_Å": 2.57, "bonded": "Ta to 4 Al and 1 Ta; F to 1 Al (×4); Al to 4 Al and 1 Ta; Cl to 1 Al"}, "after": {"eV_against_the_top_on_the_structures_mesh": -0.56, "parting_Ta1–F6_Å": 3.46, "forming_F6–Al7_Å": 1.81, "bonded": "Ta to 4 Al and 1 Ta; F to 1 Al (×4); Al to 4 Al and 1 Ta; Cl to 1 Al (×2)"}}, "at_the_top": {"bonds_to_the_slab_Å": {"Ta1–Ta(s)": [2.71], "Ta1–Al(s)": [2.96, 3.0, 3.03, 3.05], "F3–Al(s)": [1.96], "F4–Al(s)": [1.98], "F5–Al(s)": [1.82], "F6–Al(s)": [1.8], "Al7–Ta(s)": [2.63], "Al7–Al(s)": [2.84, 2.9, 2.94, 2.99], "Cl8–Al(s)": [2.6]}, "own_bonds_Å": {"Ta1–F2": 1.89, "Ta1–F3": 2.04, "Ta1–F4": 2.03, "Ta1–F5": 2.15, "Ta1–F6": 2.52, "Al7–Cl8": 2.22, "Al7–Cl9": 2.18}, "bader_charge_e": -2.59, "bader_charges_e": {"Ta1": 1.7, "F2": -0.65, "F3": -0.81, "F4": -0.81, "F5": -0.85, "F6": -0.9, "Al7": 1.38, "Cl8": -0.83, "Cl9": -0.82}, "work_function_eV": {"clean": 4.01, "with_it": 4.42}, "d_band_centre_of_the_bonded_atoms_when_clean_eV": 0.47, "largest_move_of_a_slab_atom_Å": 0.15, "wavenumbers_cm-1": "149i 40 56 63 77 90 94 101 117 133 163 170 193 201 206 251 260 283 326 363 404 413 433 444 456 459 603", "structure_Å": "Ta1 0.00 0.00 1.54; F2 1.73 0.18 2.28; F3 -1.54 -1.30 1.86; F4 -1.46 1.37 1.90; F5 0.79 -1.99 1.80; F6 0.83 2.37 1.68; Al7 2.53 4.27 1.39; Cl8 3.89 2.93 2.53; Cl9 1.47 5.62 2.74; Ta(s) -0.12 0.03 -1.16; Al(s) 1.28 -2.22 0.06; Al(s) -1.61 2.14 0.08; Al(s) -1.62 -2.09 0.07; Al(s) 1.23 2.21 -0.07; Ta(s) 2.56 4.31 -1.24; Al(s) 1.17 6.49 0.03; Al(s) 3.99 2.15 0.05; Al(s) 3.96 6.48 -0.03"}}, "run_times": ["a search for a fragment's poses with the learned potential PET-MAD (90 atoms): 678 s on 16 vCPUs (AMD EPYC).", "a search for a step's saddles with the learned potential PET-MAD (93 atoms): 1,283 s on 16 vCPUs (AMD EPYC).", "rev-vdW-DF2 search for a saddle and its ends in our DFT code, with the learned potential PET-MAD choosing the steps, 2 runs (93 atoms): 458 to 522 s each on 16 vCPUs (Intel Xeon).", "rev-vdW-DF2 relaxation of a slab in our DFT code (84 atoms): 35 s on 16 vCPUs (AMD EPYC).", "rev-vdW-DF2 single point on a slab in our DFT code, with a search for lower electronic states, 3 runs (84 to 93 atoms): 18 to 251 s each on 16 vCPUs (AMD EPYC).", "r²SCAN+rVV10 single point on a slab in our DFT code, with a search for lower electronic states, 2 runs (84 to 93 atoms): 126 to 155 s each on 16 vCPUs (AMD EPYC).", "optB88-vdW single point on a slab in our DFT code, with a search for lower electronic states, 2 runs (84 to 93 atoms): 29 to 120 s each on 16 vCPUs (AMD EPYC, Intel Xeon).", "RPBE single point on a slab in our DFT code, with a search for lower electronic states, 2 runs (84 to 93 atoms): 28 to 51 s each on 16 vCPUs (AMD EPYC).", "searches for saddles and their ends with a learned potential, and not DFT (93 atoms): 8 s on one shared H100.", "rev-vdW-DF2 force constants of an adsorbate by finite differences in our DFT code, 2 runs (93 atoms): 385 to 961 s each on 16 vCPUs (AMD EPYC, Intel Xeon)."]}